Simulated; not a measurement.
{"formula": "BaSr3F8", "space_group": "Pm-3m", "property": "point defect", "of": {"defect": "La on Ba's site"}, "method": {"name": "HSE06 supercell at one k-point, with the atoms held where r²SCAN left them after a search in PBEsol, and corrected for its size", "program": "VASP 6.6.1, with our DFT code for the band gap and the permittivities, and pydefect 0.10.1 for the correction"}, "notes": ["Charges from +1 to −1 were calculated, in a supercell of 48 atoms whose images lie 10.2 Å apart. There, at one mean-value k-point, away from Γ, VASP relaxed ten defect structures with PBEsol, and then, with r²SCAN, the best at each charge that the defect held. A relaxation stops, often at its first step in the second functional, once it is predicted to gain under 4 meV more in the first or 8 meV in the second, and that gain is counted. One that runs out of steps may have up to 50 meV left. The size correction (after Kumagai and Oba) uses a static permittivity of 7.0.", "Where La has a partly filled d or f shell, its levels are less sure, since its structures and spins come from semilocal functionals, and a hybrid too can misplace such a shell.", "Only the nearest neighbours are listed, so longer bonds may be left out.", "The remaining notes are on the crystal's structure and ground state.", "The gap of a halide in r²SCAN is typically 25 to 35% too narrow, by our tests."], "caution": "Some of these results are doubtful; see the notes after them.", "structure": {"cell": {"a": 5.894}, "sites": [["Ba", "1a", 0, 0, 0], ["Sr", "3c", 0, 0.5, 0.5], ["F", "8g", 0.2574, 0.2574, 0.2574]], "relaxed_in": "r²SCAN", "starting_structure": "a calculated one from the Alexandria database"}, "values": {"host_band_gap_eV": 8.62, "stable_charges": null, "transition_levels": [{"charges": "+1/0", "above_valence_band_eV": null, "below_conduction_band_eV": null}]}, "ground_state": {"method": "r²SCAN", "program": "our DFT code", "energy_above_hull_meV_per_atom": 14, "magnetic_order": "none"}, "notes_on_the_results": {"notes": ["VASP then ran HSE06 on two of the defect's structures and on the perfect cell, with the atoms held. Those are the states that were stable in r²SCAN or might become so, with any other spin that lay lowest in PBEsol but that neither of the two could hold, and the hybrid hasn't tested any other charge. The valence-band top is the perfect cell's highest level, moved by r²SCAN's step from its k-point to the true top, and the gap of 8.6 eV is HSE06's by our DFT code.", "The study in r²SCAN has these doubts. At a charge of 0 the electron settles on La, whose empty 4f levels r²SCAN puts too low, so that charge's energy and levels aren't settled. The hybrid ran only on its structures, so a level beside a charge of 0 isn't settled here either.", "As the Fermi level rises through the gap, the defect's charge seems to go from +1 to 0. (+1/0) isn't settled: at a charge of 0, the study in r²SCAN, with self-interaction taken out, traps its electron, and the hybrid binds it less than that study does, and by under 0.6 eV if at all, on a structure from that study. It isn't known whether the defect can turn negative.", "Counting from the valence-band top, the study from r²SCAN's energies, in the same gap, has (+1/0) at 6.33 eV. That study's energy at a charge of 0 isn't plain r²SCAN's, whose self-interaction tends to spread a carrier. The trapped electron's energy is taken from its orbital, as calculated in the same structure without that carrier. Not all of that study's levels are settled.", "At a charge of +1, it has 8 F at 2.44 Å, where Ba had 8 F at 2.63 Å.", "With self-interaction taken out, the study in r²SCAN traps an electron 2.29 eV from the conduction-band bottom, at a charge of 0. Methods can differ by half an eV or more on such a carrier, even on one structure.", "These further numbers aren't settled. A state at a charge of 0 isn't counted, since a carrier is bound less than in r²SCAN with its self-interaction taken out. If it is counted, then by HSE06's own states, at +1 and 0, (+1/0) lies 0.12 eV inside the conduction band.", "No starting structure put a second electron into the first one's distortion, so a state with two may lie lower than any here, which would deepen its level or add one.", "HSE06 often makes so wide a gap too narrow, by a few tenths of an eV or, in the widest, by over 2 eV, so levels may lie further from one edge or both than is given, and one just inside the true gap may be missed."], "on_the_method": {"known_error": "Twenty donors' levels were 0.13 eV from measured ones on average, but the eight deeper than 0.1 eV were 0.3 off and the worst 1.2."}}, "run_times": {"this_property": ["Our DFT code, r²SCAN single point (12 atoms, 54 k-points): 6 s on 4 vCPUs (AMD EPYC).", "Our DFT code, HSE06 single point (12 atoms, 32 k-points): 12 s on 16 vCPUs (AMD EPYC).", "Our DFT code, r²SCAN single point with band energies (12 atoms, 5×5×5 k-mesh, bands at 4 k-points): 7 s on 4 vCPUs (AMD EPYC).", "Our DFT code, r²SCAN DFPT Γ-point phonons, permittivity and Born charges with their ground state (12 atoms, 54 k-points, further k-points of its own for the field's response): 15 s on 16 vCPUs (AMD EPYC).", "pydefect, finite-size charge corrections, 17 runs: 2 to 3 s each on 4 vCPUs (AMD EPYC), summing to 46 s.", "Its runs, timed or not, include those on the perfect crystal, and the semilocal search for the defect's structures."]}}